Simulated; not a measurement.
{"formula": "Rb2CdCl4", "space_group": "I4/mmm", "property": "point defect", "of": {"defect": "S on Cl's site", "site": ["Cl", "4c", 0, 0.5, 0]}, "method": {"name": "r²SCAN+rVV10 supercell at one k-point, searched from several starting structures in PBEsol, corrected for its size, and set against HSE06's band edges", "program": "VASP 6.6.1, with our DFT code for the band edges and the permittivity, and pydefect 0.10.1 for the correction", "known_error": "Twenty-four acceptors' levels were 0.26 eV from measured ones on average, and mostly too deep; formation energies were 0.5 eV off for Schottky and Frenkel pairs, nearly all in halides, and a like calculation of neutral oxygen vacancies was 0.8 eV off."}, "notes": ["Charges from +3 to −1 were calculated, in a supercell of 56 atoms whose images lie 10.3 Å apart. There, at one mean-value k-point, away from Γ, VASP relaxed 16 defect structures with PBEsol, and then, with r²SCAN+rVV10, the best at each charge that the defect held. A relaxation stops, often at its first step in the second functional, once it is predicted to gain under 4 meV more in the first or 8 meV in the second, and that gain is counted. One that runs out of steps may have up to 50 meV left. The size correction (after Kumagai and Oba) uses a static permittivity of 5.1 to 11.2 by axis. Of two sites it is on the one that is lowest at a charge of −1, by 0.35 eV in PBEsol. Its other charges were started only there, and on another site its levels may differ.", "Only the nearest neighbours are listed, so longer bonds may be left out.", "The remaining notes are on the crystal's structure and ground state.", "The gap of a halide in r²SCAN+rVV10 is typically 25 to 35% too narrow, by our tests."], "caution": "Some of these results are doubtful; see the notes after them.", "values": {"stable_charges": null, "transition_levels": null, "formation_energy_with_fermi_level_at_valence_band_top_eV": null, "formation_energy_with_fermi_level_in_mid_gap_eV": null}, "structure": {"cell": {"a": 5.17, "c": 16.116}, "sites": [["Rb", "4e", 0, 0, 0.3605], ["Cd", "2a", 0, 0, 0], ["Cl", "4c", 0, 0.5, 0], ["Cl", "4e", 0, 0, 0.1613]], "relaxed_in": "r²SCAN+rVV10", "starting_structure": "a calculated one from the Materials Project"}, "ground_state": {"method": "r²SCAN+rVV10", "program": "our DFT code", "energy_above_hull_meV_per_atom": 16, "magnetic_order": "none"}, "notes_on_the_results": {"notes": ["The band edges are HSE06's, by our DFT code, 4.6 eV apart. Aligned by the mean electrostatic potential, HSE06's valence-band top lies 0.51 eV below r²SCAN+rVV10's, and its conduction-band bottom 0.25 eV above r²SCAN+rVV10's, whose gap is 3.82 eV with the supercell's settings. Unless it is said below, a deep level stays put while those edges move, so its depth changes by that edge's shift.", "The defect's levels aren't settled, since at a charge of +3 the whole cell rearranged. Started from the same rearrangement, the perfect supercell gains nothing that matters in PBEsol, so the rearrangement is the defect's own, and reaches too far for this cell.", "The study goes on without counting those runs of the defect, so none of the numbers below is settled. That leaves no calculated state at a charge of +3, though one there may be stable. It may lie far lower, so any formation energy below may be far too high, and any charge beyond those that were calculated is a guess. As the Fermi level rises through the gap, the defect's charge goes from +2 to +1, then 0, then −1. (+2/+1) lies 0.40 eV above the valence-band top and 4.18 eV below the conduction-band bottom. (+1/0) lies 1.85 eV above the valence-band top and 2.74 eV below the conduction-band bottom. (0/−1) lies 2.24 eV above the valence-band top and 2.34 eV below the conduction-band bottom. A missing state could only deepen the acceptor level.", "At a charge of −1, it has 2 Cd at 2.46 Å and 4 Rb at 3.32 to 3.35 Å, where Cl had 2 Cd at 2.59 Å and 4 Rb at 3.43 Å. At a charge of 0, with one unpaired electron and 81% of the atoms' spin on one S, it has 2 Cd at 2.57 Å and 4 Rb at 3.47 to 3.50 Å, where Cl had 2 Cd at 2.59 Å and 4 Rb at 3.43 Å. At a charge of +1, it has 1 Cl at 2.05 Å, 2 Cd at 2.59 to 2.74 Å and 2 Rb at 3.50 to 3.54 Å, where Cl had 2 Cd at 2.59 Å and 4 Rb at 3.43 Å (of which 2 Rb are now 3.97 Å away), and lies 0.6 Å off the site, and one Cl atom has moved 1.9 Å off its site. At a charge of +2, with one unpaired electron and 51% of the atoms' spin on one S, it has 1 Cl at 2.00 Å, 1 Cd at 2.77 Å and 1 Rb at 3.53 Å, where Cl had 2 Cd at 2.59 Å and 4 Rb at 3.43 Å (of which 3 Rb are now 3.77 to 4.14 Å away and 1 Cd is now 2.87 Å away), and lies 0.7 Å off the site, and one Cl atom has moved 2.2 Å off its site.", "Formation energy, not settled: 1.55 eV with the Fermi level in mid-gap (−0.65 eV at the valence-band top and −0.74 eV at the conduction-band bottom), under the conditions of growth that favour the defect most, with chemical potentials, counted from the elements at 0 K, of 0.00 eV for S and −1.48 eV for Cl, in equilibrium with elemental S, solid Rb₄CdCl₆ from the Materials Project, solid RbCdCl₃ from the Materials Project and solid CdS from the Materials Project. Where the energy is below zero, the defect would form until it had moved the Fermi level. These energies put the crystal 16 meV per atom above its competing phases of other formulas, which is within the functional's error, so it is taken as level with them, which narrows the chemical potentials' range or fixes them.", "At a charge of 0 the defect can capture an electron from the conduction-band bottom, which frees 2.34 eV. Its luminescence isn't settled, since its levels aren't, so these numbers are only for information. The atoms then move, by 7.0 amu^½ Å in mass-weighted distance, and give 1.07 eV to phonons, so the emission peaks at 1.27 eV. Of that relaxation, 0.40 eV is the correction for the cell's size, mostly for the ions' polarisation beyond it. The motion and its forces are only those within the cell. By the forces that set off that motion, the phonons' mean energy is 19 meV, and so the Huang–Rhys factor is 56. That makes the band 0.34 eV wide at half its height in the cold, and 0.57 eV at 300 K. The two states' parabolas cross 0.38 eV up, which is the classical barrier to capture without light. Any error in HSE06's gap passes into these energies.", "At a charge of +3 at least one starting structure didn't settle, or rearranged the whole cell, and is left out.", "These further numbers aren't settled. A state at a charge of +3 isn't counted, since the whole cell rearranged. If it is counted, then by r²SCAN+rVV10's own states, at +3, +2, +1, 0 and −1, (+3/+1) lies 0.51 eV above the valence-band top.", "The remaining notes are on the crystal's structure and ground state.", "Learned potentials relaxed some other structures of this formula and put them higher, and DFT didn't calculate them, so one may still be lower."]}, "run_times": {"this_property": ["Our DFT code, r²SCAN single point, 2 runs (7 atoms): 6 s (75 k-points) and 11 s (200 k-points) on 4 vCPUs (AMD EPYC).", "Our DFT code, r²SCAN single point with band energies, 2 runs (7 atoms, 75 k-points): 8 s (bands at 14 k-points) and 11 s (bands at 50 k-points) on 4 vCPUs (AMD EPYC).", "Our DFT code, HSE06 single point with band energies (7 atoms, 32 k-points, bands at 2 k-points): 21 s on 16 vCPUs (AMD EPYC).", "Our DFT code, r²SCAN single point with band energies (7 atoms, 147 k-points, bands at 4 k-points): 11 s on 4 vCPUs (AMD EPYC).", "Our DFT code, r²SCAN DFPT Γ-point phonons, permittivity and Born charges with their ground state (7 atoms, 75 k-points, further k-points of its own for the field's response): 26 s on 16 vCPUs (AMD EPYC).", "pydefect, finite-size charge corrections, 18 runs: 2 to 3 s each on 4 vCPUs (AMD EPYC), summing to 41 s.", "Its runs, timed or not, include those on the perfect crystal, and any on an element, but not those behind its hull of competing phases."]}}